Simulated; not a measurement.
{"formula": "SrMg2Sb2", "space_group": "P-3m1", "property": "electronic permittivity and Born charges", "method": {"name": "HSE06 perturbation theory, with the ions held, on the structure from r²SCAN+rVV10", "program": "dft", "known_error": "In our tests of HSE06 on 19 crystals without moments, the electronic permittivity was typically 2% from the measured one, and at worst 35% too low."}, "notes": ["The indices and the reflectance, at normal incidence, hold well below the gap and above the vibrations, and the polarisability is by Clausius and Mossotti's relation. A single permittivity is a mean over directions, and the single index and the reflectance follow from the mean electronic permittivity. The principal indices are listed lowest first, and the birefringence is their spread.", "Tensors have x along a and y in the plane of a and b, and a Born tensor is that of the atom at its site's listed position, with a row for each direction of the field.", "The structure's stability wasn't tested in HSE06.", "The values leave out spin–orbit coupling.", "The remaining notes are on the crystal's structure and ground state.", "The gap in r²SCAN+rVV10 is typically 20 to 30% too narrow, by our tests.", "With spin–orbit coupling a gap in r²SCAN+rVV10 is usually too narrow, so it needn't be nearer the real one than the gap without."], "caution": "Some of these results are doubtful; see the notes after them.", "values": {"electronic_permittivity": 8.56, "refractive_index": 2.92, "principal_refractive_indices": [2.923, 2.923, 2.929], "birefringence": 0.007, "reflectance_below_the_gap": 0.241, "electronic_polarisability_Å3_per_formula_unit": 25.7, "electronic_permittivity_tensor": [[8.54, 0, 0], [0, 8.54, 0], [0, 0, 8.58]], "born_charges_e": [{"site": "Sr", "mean": 2.47, "tensor": [[2.26, 0, 0], [0, 2.26, 0], [0, 0, 2.88]]}, {"site": "Mg", "mean": 1.76, "tensor": [[1.83, 0, 0], [0, 1.83, 0], [0, 0, 1.61]]}, {"site": "Sb", "mean": -2.99, "tensor": [[-2.96, 0, 0], [0, -2.96, 0], [0, 0, -3.05]]}]}, "structure": {"cell": {"a": 4.709, "c": 7.818}, "sites": [["Sr", "1a", 0, 0, 0], ["Mg", "2d", "1/3", "2/3", 0.3723], ["Sb", "2d", "1/3", "2/3", 0.7429]], "relaxed_in": "r²SCAN+rVV10", "starting_structure": "a measured one from the Crystallography Open Database"}, "ground_state": {"method": "r²SCAN+rVV10", "program": "dft", "energy_above_hull_meV_per_atom": 0, "magnetic_order": "none"}, "notes_on_the_results": {"notes": ["Where the gap without exact exchange is narrow or closed, as it is here, HSE06's electronic permittivity can be far off."]}, "run_times": {"this_property": ["HSE06 single point (5 atoms, 36 k-points): 11 s on 16 vCPUs (AMD EPYC).", "HSE06 DFPT permittivity and Born charges with their ground state, 2 runs (5 atoms): 99 s (36 k-points) and 30 min (144 k-points, 600-point k-mesh for the field's response in a reduced basis, 18-point k-mesh for the exact exchange in that response) on 16 vCPUs (Intel Xeon).", "Together these used 8.4 vCPU-hours."]}}